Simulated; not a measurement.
{"formula": "C10H12ClNO", "space_group": "P-1", "property": "spin–orbit splittings at the band edges", "method": {"name": "r²SCAN with spin–orbit coupling", "program": "dft", "known_error": "In our tests on 11 semiconductors with no atom heavier than tellurium, r²SCAN's split-off energies were typically 5% under the measured ones (in Carrier and Wei, arXiv:cond-mat/0403409), while its gaps are usually too narrow, and its spin splittings have had only one test against measurement (Sakano et al., arXiv:1205.3005)."}, "notes": ["The bands, and so the gap, were made self-consistent with spin–orbit coupling, with no atom moved.", "The crystal has an inversion, which with time reversal keeps every level twofold, so no band's spins are split.", "Coordinates of k are in the reciprocal axes of the conventional cell.", "The remaining notes are on the crystal's structure and ground state.", "In a crystal of molecules, the gap in r²SCAN+rVV10 was typically 35 to 45% narrower than by G₀W₀ in our tests."], "values": {"r²SCAN_gap_without_the_coupling_eV": 3.63, "r²SCAN_gap_with_the_coupling_eV": 3.63, "valence_top_at": "near k = (0.5, 0.25, 0.33)", "conduction_bottom_at": "zone-boundary point k = (0, 0.5, 0.5)", "valence_spin_splitting_meV": 0, "valence_spin_splitting_coefficient_α_eV_Å": 0, "conduction_spin_splitting_meV": 0, "conduction_spin_splitting_coefficient_α_eV_Å": 0}, "structure": {"cell": {"a": 4.671, "b": 9.923, "c": 10.802, "alpha": 68.63, "beta": 87.86, "gamma": 80.13}, "sites": [["C", "2i", 0.0044, 0.0883, 0.1316], ["C", "2i", 0.0367, 0.6721, 0.5336], ["C", "2i", 0.0372, 0.9061, 0.3514], ["C", "2i", 0.142, 0.9541, 0.2222], ["C", "2i", 0.1997, 1.0107, 0.6132], ["C", "2i", 0.2317, 0.5453, 0.6367], ["C", "2i", 0.2324, 0.8264, 0.8346], ["C", "2i", 0.3342, 0.8788, 0.7056], ["C", "2i", 0.3719, 0.6805, 0.9317], ["C", "2i", 0.3923, 0.8633, 0.1831], ["H", "2i", 0.0847, 0.1268, 0.031], ["H", "2i", 0.2377, 0.597, 0.9424], ["H", "2i", 0.2735, 0.0495, 0.5122], ["H", "2i", 0.3272, 0.466, 0.5921], ["H", "2i", 0.3999, 0.7579, 0.4599], ["H", "2i", 0.3653, 0.7482, 0.2184], ["H", "2i", 0.4054, 0.5817, 0.6739], ["H", "2i", 0.4103, 0.9023, 0.0753], ["H", "2i", 0.4017, 0.1331, 0.7742], ["H", "2i", 0.5843, 0.6443, 0.8981], ["H", "2i", 0.5203, 0.8149, 0.6777], ["H", "2i", 0.5984, 0.3167, -0.0304], ["O", "2i", 0.2277, 0.3237, 0.4718], ["N", "2i", 0.1789, 0.7738, 0.4488], ["Cl", "2i", 0.028, 0.4509, 0.7742]], "relaxed_in": "r²SCAN+rVV10", "starting_structure": "a measured one from the Crystallography Open Database"}, "ground_state": {"method": "r²SCAN+rVV10", "program": "dft", "energy_above_hull_meV_per_atom": 180, "magnetic_order": "none"}, "notes_on_the_results": {"notes": ["Without the coupling, neither edge is a threefold level that lies clear of the other bands, so no split-off energy is given.", "The remaining notes are on the crystal's structure and ground state.", "Its volume ends 10% smaller than in the measured structure from which it began. The calculation leaves out thermal and zero-point expansion."]}, "run_times": {"this_property": ["r²SCAN single point, 2 runs (50 atoms): 7 s (24 k-points) and 16 s (96 k-points) on 16 vCPUs (AMD EPYC).", "r²SCAN single point with band energies, 2 runs (50 atoms, 24 k-points): 13 s (bands at 23 k-points) and 15 s (bands at 69 k-points) on 16 vCPUs (AMD EPYC).", "r²SCAN+SOC single point with band energies (50 atoms, 24 k-points, with a search for the band edges over many further k-points): 20 s on 16 vCPUs (AMD EPYC).", "Together these used 19 vCPU-minutes."]}}